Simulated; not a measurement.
{"reaction": "Pd(EtCp)2 → Pd(EtCp) + EtCp", "what": "Loss of EtCp from bis(ethylcyclopentadienyl)palladium as a radical, in the gas", "ligands": {"EtCp": "ethylcyclopentadienyl"}, "about": "Each species is calculated as one uncharged molecule in vacuum, in its lowest form found, whatever its form in a real solid, liquid or vapour. Molecules are chosen to fill series, and some have never been made.", "series": ["Loss of EtCp from M(EtCp)2 as a radical, in the gas", "Loss of X from PdX2 as a radical, in the gas"], "method": {"program": "The DFT code, in Gaussian basis sets, with all electrons and scalar relativity (X2C).", "structures": "Shapes, conformers and spins were searched with the learned potential OrbMol-v2. The lowest few of each spin were then relaxed in PBE0-D3(BJ), which also gave the harmonic vibrations. That used x2c-TZVPPall on C and H, and the energies' basis on other atoms.", "energies": "Single points on those structures, each with a search for lower electronic states, in x2c-TZVPPall (quadruple zeta from K on) with added diffuse functions, and with no counterpoise correction. Open shells are unrestricted, and so is a singlet where that lowers it. Each species has the spin that is lowest in ωB97M-V, which is the main method. ωB97M(2) is a double hybrid. Its second-order term can fail badly for a partly filled d shell, above all in the first row.", "thermal_terms": "An ideal gas at 1 bar, of rigid rotors with PBE0-D3(BJ)'s unscaled harmonic vibrations. The entropy of modes under about 100 cm⁻¹ is damped by Grimme's formula. Only one conformer counts, so entropies and free energies of floppy molecules are rough. All the methods share these terms, and the spin–orbit shift.", "charges_and_bond_orders": "Intrinsic charges and spin populations come from the DFT code's own form of intrinsic atomic orbitals, and bond orders are Wiberg–Mayer indices in similar orbitals.", "spin_orbit_coupling": "Its shift is that of self-consistent two-component PBE0, in a triple-zeta basis with spin–orbit core potentials on heavy atoms. A light degenerate radical has its first-order lowering instead, and a free F, Cl or Br atom has its hydride's shift plus that lowering (an atom's from the DFT code's built-in PBE atom)."}, "check_against_measurements": "This reaction counts as unchecked, as the check had too few cases like it. On 30 measured transition metals' bond enthalpies (nearly all to F, Cl or methyl, and none of them to Zr or Hf), ωB97M-V is off by a mean of 18 kJ/mol (4.8%), and passes the marks that were set beforehand.", "check_of_the_search": "Of 139 random reactions that were searched again, with 2.5 times the effort and other random starts, 0 of 263 species and 2 of 32 saddles came out over 4 kJ/mol lower. The largest fall in a barrier was 41 kJ/mol (13%). The reaction enthalpies moved by a mean of 0.1 kJ/mol (0.04%). That leaves out 1 whose repeat hadn't ended.", "doubts": ["Some of these results are doubtful; see the notes after them."], "products_less_reactants": {"enthalpy_at_298_K_kJ_per_mol": {"ωB97M-V": 233.1, "PBE0-D3(BJ)": 244.3, "r²SCAN-D4": 259.5, "ωB97M(2)": 266.1}, "agreement": "The 4 values agree on its sign. They span 33 kJ/mol, or 14% of ωB97M-V's.", "its_parts_kJ_per_mol": {"ωB97M-V electronic energy": 245.4, "spin–orbit shift": -0.5, "PBE0-D3(BJ) zero-point energy": -12.4, "heating to 298 K": 0.5}, "PBE0-D3(BJ)_entropy_at_298_K_J_per_mol_K": 200, "ωB97M-V_Gibbs_energy_at_1_bar_kJ_per_mol": {"298 K": 173, "500 K": 131, "700 K": 89}, "D3(BJ)_dispersion's_part_of_PBE0's_value_kJ_per_mol": 23.6}, "the_broken_bond_in_PBE0-D3(BJ)": {"ligand": "EtCp", "binds": "by 5 of its 5 possible donor atoms", "distances_Å": {"Pd–C": [2.359, 2.359, 2.361, 2.367, 2.379]}, "sum_of_those_bonds'_orders": 0.89, "ligand's_intrinsic_charge_e": -0.41, "ligand's_Bader_charge_e": -0.25, "electronic_energy_to_part_the_unrelaxed_fragments_kJ_per_mol": 284, "their_relaxation_afterwards_kJ_per_mol": {"the rest": -6, "the ligand": -20}}, "ceilings_on_the_rate": {"method": "A rough ceiling, as no path was searched: the equilibrium constant, times the rate at which the two products would rejoin if every collision of hard spheres 5 Å across did so, and at most kT/h. A barrier to rejoining, a change of spin or the need to line up makes the real rate lower, perhaps by powers of ten. It's the forward rate alone, in the high-pressure limit, so a small molecule at a reactor's pressure can be far slower, and a surface far faster. The rates aren't checked against measurements, and an error of 10 kJ/mol changes one 8-fold at 300 °C. The methods share their entropies, whose error can be tenfold too, and isn't in the spread.", "200 °C": {"log10_of_the_rate_per_s": {"ωB97M-V": -5.4, "PBE0-D3(BJ)": -6.7, "r²SCAN-D4": -8.3, "ωB97M(2)": -9.1}, "spread_across_methods_in_powers_of_ten": 3.6, "in_ωB97M-V": {"set_by": "the products' parting", "ΔH_kJ_per_mol": 232, "log10_of_the_prefactor_of_exp(−ΔH/RT)_per_s": 20.2}}, "300 °C": {"log10_of_the_rate_per_s": {"ωB97M-V": -0.9, "PBE0-D3(BJ)": -1.9, "r²SCAN-D4": -3.3, "ωB97M(2)": -3.9}, "spread_across_methods_in_powers_of_ten": 3.0, "in_ωB97M-V": {"set_by": "the products' parting", "ΔH_kJ_per_mol": 231, "log10_of_the_prefactor_of_exp(−ΔH/RT)_per_s": 20.1}}, "400 °C": {"log10_of_the_rate_per_s": {"ωB97M-V": 2.2, "PBE0-D3(BJ)": 1.4, "r²SCAN-D4": 0.2, "ωB97M(2)": -0.3}, "spread_across_methods_in_powers_of_ten": 2.6, "in_ωB97M-V": {"set_by": "the products' parting", "ΔH_kJ_per_mol": 229, "log10_of_the_prefactor_of_exp(−ΔH/RT)_per_s": 20.0}}}, "species": [{"species": "Pd(EtCp)2", "name": "bis(ethylcyclopentadienyl)palladium", "formula": "C14H18Pd", "spin": "triplet", "⟨S²⟩_in_ωB97M-V": 2.009, "spins_tried": ["singlet", "triplet"], "electronic_energies_of_other_low_spins_over_this_one_kJ_per_mol": {"singlet": {"ωB97M-V": 1.1, "PBE0-D3(BJ)": -0.5, "r²SCAN-D4": -0.7, "ωB97M(2)": -15.7}}, "starts_relaxed": {"by the learned potential": 94, "by DFT, until clearly higher": 4}, "in_PBE0-D3(BJ)": {"bonds_to_the_centre": [{"ligand": "EtCp", "count": 1, "binds": "by 5 of its 5 possible donor atoms", "distances_Å": {"Pd–C": [2.359, 2.359, 2.361, 2.367, 2.379]}, "sum_of_those_bonds'_orders": 0.89, "ligand's_intrinsic_charge_e": -0.41}, {"ligand": "EtCp", "count": 1, "binds": "by 5 of its 5 possible donor atoms", "distances_Å": {"Pd–C": [2.352, 2.353, 2.364, 2.367, 2.39]}, "sum_of_those_bonds'_orders": 0.89, "ligand's_intrinsic_charge_e": -0.41}], "angles_degrees": {"EtCp–Pd–EtCp": [180]}, "centre's_charge_e": {"intrinsic": 0.82, "Bader": 0.5}, "centre's_intrinsic_spin_population": 0.92, "dipole_moment_D": 0.58, "highest_filled_level_eV": -4.48, "orbital_gap_eV": 2.76, "zero_point_energy_kJ_per_mol": 730.2, "entropy_at_298_K_J_per_mol_K": 548, "strongest_harmonic_infrared_bands_[cm⁻¹,km/mol]": [[768, 115], [783, 31], [3024, 65], [3051, 44], [3127, 117]], "atoms_Å": "Pd 0.000 0.000 0.000; C 1.312 1.681 -1.008; C -0.027 1.906 -1.423; C -0.525 1.883 -2.831; C -1.876 1.208 -3.006; C -0.777 2.221 -0.257; C 0.096 2.197 0.860; C 1.391 1.864 0.395; H 2.132 1.426 -1.663; H 0.220 1.385 -3.457; H -0.588 2.914 -3.201; H -2.649 1.701 -2.413; H -1.827 0.167 -2.683; H -2.196 1.232 -4.050; H -1.828 2.462 -0.227; H -0.180 2.401 1.883; H 2.278 1.766 1.001; C -0.512 -2.122 -0.915; C -1.569 -1.803 -0.024; C -3.012 -1.668 -0.387; C -3.736 -0.536 0.324; C -1.005 -1.717 1.278; C 0.383 -1.994 1.188; C 0.690 -2.243 -0.172; H -0.616 -2.265 -1.981; H -3.091 -1.535 -1.469; H -3.520 -2.615 -0.166; H -3.268 0.422 0.093; H -3.708 -0.664 1.407; H -4.784 -0.492 0.023; H -1.542 -1.493 2.187; H 1.080 -2.011 2.011; H 1.663 -2.484 -0.570"}}, {"species": "Pd(EtCp)", "name": "(ethylcyclopentadienyl)palladium", "formula": "C7H9Pd", "spin": "doublet", "⟨S²⟩_in_ωB97M-V": 0.755, "spins_tried": ["doublet", "quartet"], "starts_relaxed": {"by the learned potential": 38, "by DFT, until clearly higher": 3}, "in_PBE0-D3(BJ)": {"bonds_to_the_centre": [{"ligand": "EtCp", "count": 1, "binds": "by 5 of its 5 possible donor atoms", "distances_Å": {"Pd–C": [2.234, 2.282, 2.332, 2.54, 2.567]}, "sum_of_those_bonds'_orders": 1.02, "ligand's_intrinsic_charge_e": -0.46}], "centre's_charge_e": {"intrinsic": 0.45, "Bader": 0.26}, "centre's_intrinsic_spin_population": 0.51, "dipole_moment_D": 1.4, "highest_filled_level_eV": -4.99, "orbital_gap_eV": 2.6, "zero_point_energy_kJ_per_mol": 361.0, "entropy_at_298_K_J_per_mol_K": 403, "strongest_harmonic_infrared_bands_[cm⁻¹,km/mol]": [[766, 55], [3023, 25], [3040, 25], [3113, 39], [3126, 31]], "atoms_Å": "Pd 0.000 0.000 0.000; C -0.798 1.518 -1.432; C -1.874 0.604 -1.250; C -2.457 -0.284 -2.298; C -2.662 -1.722 -1.843; C -2.427 0.834 0.065; C -1.658 1.792 0.700; C -0.604 2.192 -0.200; H -0.256 1.681 -2.351; H -1.811 -0.264 -3.179; H -3.421 0.131 -2.614; H -3.318 -1.773 -0.972; H -1.707 -2.176 -1.564; H -3.108 -2.327 -2.634; H -3.275 0.313 0.483; H -1.793 2.160 1.706; H 0.117 2.973 -0.012"}}, {"species": "EtCp", "name": "ethylcyclopentadienyl radical", "formula": "C7H9", "smiles": "CCC1=CC=C[CH]1", "spin": "doublet", "⟨S²⟩_in_ωB97M-V": 0.765}], "notes_on_the_results": {"doubts": ["The methods disagree on the spin of Pd(EtCp)2: the singlet is lower in ωB97M(2). Every value is for the triplet."]}, "run_times": ["search over shapes, conformers and spins, with the learned potential OrbMol-v2, 3 runs (16 to 33 atoms): 31 to 817 s each on 4 vCPUs (AMD EPYC).", "PBE0-D3(BJ) relaxations and vibrations, in the DFT code (33 atoms): 2,005 s on 16 vCPUs (Intel Xeon).", "single points in four functionals, with PBE0's charges and bond orders, in the DFT code, 2 runs (33 atoms): 390 to 894 s each on 16 vCPUs (AMD EPYC).", "PBE0-D3(BJ) relaxations and vibrations, in the DFT code, 2 runs (16 to 17 atoms): 40 to 566 s each on 8 vCPUs (AMD EPYC).", "single points in four functionals, with PBE0's charges and bond orders, in the DFT code, 2 runs (16 to 17 atoms): 56 to 480 s each on 8 vCPUs (AMD EPYC).", "PBE0 single points without and with spin–orbit coupling, in the DFT code (33 atoms): 215 s on 16 vCPUs (AMD EPYC).", "PBE0 single points without and with spin–orbit coupling, in the DFT code (17 atoms): 148 s on 8 vCPUs (AMD EPYC).", "PBE0 single points without and with spin–orbit coupling, in the DFT code (16 atoms): 65 s on 4 vCPUs (AMD EPYC).", "PBE0-D3(BJ) single points of the two unrelaxed fragments, in the DFT code (17 atoms): 30 s on 8 vCPUs (AMD EPYC)."]}